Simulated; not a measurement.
{"film": "amorphous InGaZnO₄ (cooled at 3 K/ps)", "defect": "two H in an oxygen vacancy", "method": "Plane-wave PAW DFT in VASP 6.6.1, with the potentials In_d, Ga_d_GW, Zn, O and H, at 450 eV, in a periodic amorphous cell of about 72 metal atoms, made self-consistent at the one k-point (¼, ¼, ¼). Each run begins with a rough one in PBEsol, which in a charged cell gives a BRMIX warning, as it starts from neutral atoms. Every run is a single point at a structure that r²SCAN relaxed in our DFT code, in a cell that a learned potential had quenched. A defect's structure is a minimum from a search about one site. It needn't be the lowest there, nor its charge the stable one. The cell has one defect for about 100 O, and a uniform background cancels any charge. Its O are matched to the perfect film's by the least movement, which also names any vacant site, and a distance from the defect is from the nearest of that site and its H. r²SCAN and LAK are meta-GGAs, and HSE06 is a screened hybrid. A shift is a core electron's binding energy, as XPS sees it, less its element's mean in the perfect cell. An initial-state shift has no hole, and is that of the depth of r²SCAN's 1s level, for the metals too. A shift with the hole comes from the cost in total energy of taking an electron from one atom's O 1s, In 3d, Ga 2p or Zn 2p shell and out of the cell, while the valence electrons relax, without spin, and the atoms and the other core electrons are held. That cost less the 1s level's depth is set against its mean over eight O, or two atoms of that metal, drawn at random from the perfect cell, and the difference is added to the initial-state shift. A defect's cell is aligned with the perfect one on the levels of the half of the atoms that lie furthest from the defect. The atoms described are any hydroxyl's O, the nearest metal to any H on metal and, where electrons are trapped, the nearby metal or pair of metals whose spheres gain most s electrons in r²SCAN. Beside an H, those must also match the metals that hold the electrons in our DFT code. If that leaves no O or no metal, the most changed one is added, which is that within 4 Å whose 1s level the defect moves most, up or down. In, Ga and Zn count as bonded to O within 2.65, 2.35 and 2.5 Å, and to H within 2.45, 2.2 and 2.25, and H to O within 1.3.", "film's_making": "The film is modelled by 8 cubic, periodic and stoichiometric cells of 168 atoms, with no surface and no hydrogen of their own. A learned potential cooled each from a melt, at 3 K/ps from 1,900 to 700 K, at no pressure. r²SCAN relaxed the cells to zero pressure, though a cube keeps a shear stress of about 1 GPa, and aged them: it put a vacancy (neutral, and +2) or a proton at each O, or a hydride beside each metal atom, relaxed, undid that and relaxed again, and kept any form that was over 0.04 eV lower with no O–O or metal–metal bond. A wider search can still find lower ones. A sputtered or ALD film isn't made so, and its structure may differ.", "known_errors": "An initial-state shift can have the wrong sign beside a defect: in our first 450 or so defects, r²SCAN's hole added 0.4 to 1.0 eV at a hydroxyl, and took 0.3 to 1.0 eV from a metal with trapped electrons, 0.2 ± 0.1 from a hydride's metal and 0.1 ± 0.2 from an O beside a vacancy. Beside a charged defect that was alone, with no free carriers, the shifts would be roughly 0.2 eV higher for each positive charge and lower for each negative one, which can be 100% of them, and that isn't added. The few drawn atoms leave the zero of the shifts with a hole unsure by about 0.04 eV, or 8% of a shift of 0.5 eV. In five defects' cells, a cutoff of 600 eV or four k-points moved r²SCAN's shifts by at most 0.01 eV, or 2% of their mean size. Between gases, such shifts were within about 5% of those of PySCF with all electrons, though each metal had only two or three gases. No larger cell was tried, and no second code has repeated a film.", "lab_check": "Against hydroxyls' measured O 1s shifts in eight crystalline hydroxides and oxyhydroxides, r²SCAN's were 14% (0.16 eV) off on average, mostly too small, which passes our bar of 25%. LAK's and HSE06's were 12% off. In amorphous InGaZnO₄, ZnGa₂O₄ and ZnAl₂O₄, seven separations of O 1s from a metal's line, less the same in that metal's own oxide, were 92% (0.23 eV) off in r²SCAN, which misses that bar, though the sources themselves scatter by 0.1 to 0.3 eV. The shifts of metal–metal bonds in GaSe and InSe had the right sign and were 33% too small, but are too few for a test. No shift at a vacancy or a hydride was checked.", "series": "XPS shifts: pairs of H in oxygen vacancies in amorphous InGaZnO₄ (cooled at 3 K/ps)", "cell": {"name": "cell 6, site 88", "atoms_with_no_defect": "In24 Ga24 Zn24 O96", "side_Å": 12.9, "film's_density_g/cm³": 5.88}, "charge": "0", "hydrogen_is": "two H on metals", "metals_about_the_vacant_site_in_the_perfect_film": "In2Zn2", "atoms_within_4_Å_of_the_defect_or_described_below,_by_their_numbers_in_this_cell,_xyz_in_Å": "the vacant site: -0.07 -0.02 0.32; H 167: 0.00 0.00 0.00; H 168: -1.05 2.62 -0.43; In 4: -1.35 2.16 1.23; In 10: 1.19 0.72 -1.08; Zn 63: -1.79 -0.95 0.91; Zn 65: 1.50 -1.36 1.09; Ga 41: -2.43 1.17 -1.59; O 163: -0.28 -1.91 1.70; O 76: -1.31 0.43 2.49; O 113: -0.47 4.53 -2.11; O 159: 1.56 2.79 -0.19; O 81: -2.78 0.74 0.18; Ga 42: 1.11 3.71 -1.74; O 77: -3.12 2.78 -2.29; O 157: 2.76 0.17 0.35; O 145: -0.95 0.55 -2.60; O 122: -1.78 -2.01 -1.30; O 96: 1.54 -2.58 -0.44; O 134: -0.19 3.42 2.46; O 143: -2.74 5.27 0.00; Zn 57: -1.01 5.91 -0.69; Zn 69: 1.32 4.21 1.35; O 166: 1.36 2.13 -2.74; O 93: -3.08 2.60 2.48; O 164: 2.55 -0.29 -2.48; In 1: -1.90 4.07 -3.63; O 78: 0.71 5.70 0.31; Zn 64: -0.28 -0.02 4.01; In 20: -0.21 -3.50 -1.26; O 155: 2.36 -1.53 2.87; In 9: -4.23 4.62 -1.39; Ga 39: 0.14 1.35 -3.95; Zn 53: 3.21 2.12 0.80", "atoms": [{"line": "O 1s of atom 145", "is": "the most changed O within 4 Å", "neighbours_(and_how_many_O_each_metal_has)": "Ga at 1.90 Å (4 O), Ga at 1.91 Å (4 O), In at 2.31 Å (7 O), In at 2.63 Å (5 O)", "from_the_defect_Å": 2.82, "in_the_perfect_film": "Ga at 1.86 Å (4 O), In at 2.24 Å (6 O), In at 2.31 Å (7 O)", "moved_from_there_Å": 0.46, "initial-state_shift_in_r²SCAN_eV": 0.37, "of_which_the_change_from_the_perfect_film_eV": 0.35, "shift_with_the_hole_eV": {"r²SCAN": 0.25, "LAK": 0.29, "HSE06": 0.26}}, {"line": "In 3d of atom 10", "is": "the nearest metal to an H on metal", "neighbours": "O at 2.19, 2.20, 2.20, 2.29 and 2.63 Å; H at 1.76 Å; nearest metal Zn at 3.03 Å", "from_the_defect_Å": 1.76, "in_the_perfect_film": "O at 2.07, 2.20, 2.21, 2.24, 2.25 and 2.30 Å; nearest metal Ga at 3.06 Å", "moved_from_there_Å": 0.21, "initial-state_shift_in_r²SCAN_eV": 0.69, "of_which_the_change_from_the_perfect_film_eV": 0.35, "shift_with_the_hole_eV": {"r²SCAN": 0.48, "LAK": 0.52, "HSE06": 0.47}}, {"line": "In 3d of atom 4", "is": "the nearest metal to an H on metal", "neighbours": "O at 2.11, 2.14, 2.18 and 2.27 Å; H at 1.76 Å; nearest metal Zn at 2.91 Å", "from_the_defect_Å": 1.76, "in_the_perfect_film": "O at 2.06, 2.09, 2.12, 2.13 and 2.27 Å; nearest metal Zn at 3.04 Å", "moved_from_there_Å": 0.73, "initial-state_shift_in_r²SCAN_eV": 0.07, "of_which_the_change_from_the_perfect_film_eV": 0.1, "shift_with_the_hole_eV": {"r²SCAN": -0.08, "LAK": -0.08, "HSE06": -0.1}}], "other_atoms_within_4_Å": {"columns": "the atom (and its neighbours), its distance from the defect in Å, its initial-state shift in r²SCAN, and the change in that from the perfect film, in eV", "rows": ["Zn 63 (5 O and 1 H, was 4 O) 2.05 0.07 0.12", "Zn 65 (4 O, was 5 O) 2.21 0.07 0.51", "Ga 41 (4 O) 2.32 0.20 0.29", "O 163 (GaZn2, was GaZn3) 2.35 -0.66 -0.05", "O 76 (InZn3) 2.54 -0.03 0.31", "O 113 (InGaZn) 2.60 -0.32 -0.03", "O 159 (InGaZn2, was In2GaZn) 2.62 -0.02 -0.18", "O 81 (In2GaZn, was In2Ga) 2.63 0.02 -0.05", "Ga 42 (4 O) 2.75 0.18 -0.04", "O 77 (In2GaZn) 2.78 0.28 0.13", "O 157 (In2Zn2) 2.79 0.21 0.13", "O 122 (In2GaZn, was In2Ga) 2.99 -0.06 0.16", "O 96 (InGaZn) 3.04 -0.11 0.18", "O 134 (InZn3) 3.12 -0.28 -0.27", "O 143 (InGaZn) 3.17 -0.15 0.04", "Zn 57 (4 O) 3.30 -0.09 -0.03", "Zn 69 (4 O, was 5 O) 3.36 -0.14 -0.30", "O 166 (In2Ga2) 3.37 0.78 0.05", "O 93 (In2Zn2) 3.55 -0.15 0.31", "O 164 (In4) 3.57 0.18 -0.23", "In 1 (6 O) 3.61 -0.40 0.04", "O 78 (InZn3) 3.62 -0.15 -0.08", "Zn 64 (4 O, was 5 O) 3.70 0.15 0.31", "In 20 (5 O) 3.73 -0.03 0.18", "O 155 (Ga2Zn) 3.83 0.23 0.13", "In 9 (6 O) 3.88 -0.03 0.13", "Ga 39 (4 O) 3.93 0.13 -0.13", "Zn 53 (4 O) 3.93 0.03 -0.22"]}, "initial-state_shifts_in_r²SCAN_of_the_cell's_95_O": {"mean_change_from_the_perfect_film_of_the_17_within_4_Å_eV": 0.05, "greatest_eV": {"here": 1.34, "at_the_same_sites_in_the_perfect_film": 0.91}, "number_over_+0.8_eV": {"here": 1, "at_the_same_sites_in_the_perfect_film": 2}}, "mean_seconds_for_one_hole_on_16_vCPUs,_with_the_last_two_starting_from_r²SCAN's_orbitals": {"the start in PBEsol": 235, "r²SCAN": 389, "LAK": 459, "HSE06": 2791}, "run_times": ["r²SCAN ground state, with core levels and field gradients, in VASP, 2 runs (168 to 169 atoms): 722 to 799 s each on 16 vCPUs (AMD EPYC).", "single points with a core hole in r²SCAN, then LAK, then HSE06, in VASP, 3 runs (169 atoms): 3,473 to 4,285 s each on 16 vCPUs (AMD EPYC, Intel Xeon).", "LAK ground state, with core levels and field gradients, in VASP (169 atoms): 1,030 s on 16 vCPUs (AMD EPYC).", "HSE06 ground state, with core levels and field gradients, in VASP (169 atoms): 3,550 s on 16 vCPUs (AMD EPYC)."]}